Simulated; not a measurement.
{"formula": "BaNiIr2", "space_group": "R-3m", "property": "relaxed structure and formation energy", "method": {"name": "r²SCAN", "program": "dft", "known_error": "On magnetic metals in our tests, it missed measured formation enthalpies by 0.08 eV per atom and volumes by 2% on average. Its competing phases and elements may have used any of our builds. Put on one zero, their energies agreed within 0.13 meV per atom in nine of ten, but about one magnetic run in fifty ended in another state."}, "notes": ["A learned potential took the relaxation's first steps, and DFT finished it. No distortion of lower symmetry was looked for, except any that an order of spins or orbitals brings, so the crystal may be unstable against one.", "The values with spin–orbit coupling rest on a further run, with no atom moved and the spins started along c. All the others leave it out.", "The hull is built from a list of measured and predicted phases of these elements, in the same method. Most of those were relaxed by a learned potential and then loosely by DFT, which in a few left the potential's cell as it was.", "In our tests the cohesive energies of 22 transition metals missed by 0.4 eV per atom on average, and a compound carries its elements' errors in proportion.", "The states at the Fermi level are averaged over about 0.1 eV.", "The formation energy is relative to bcc Ba, ferromagnetic fcc Ni and fcc Ir.", "r²SCAN can give a metal moments that are too large, or that the real one lacks, and can choose the wrong order."], "caution": "Some of these results are doubtful; see the notes after them.", "values": {"formation_energy_eV_per_atom": -0.17, "energy_above_hull_meV_per_atom": 102, "cohesive_energy_eV_per_atom": 5.4, "band_gap_eV": 0.0, "states_at_fermi_level_per_eV_per_atom": 0.59, "unenhanced_sommerfeld_coefficient_mJ_per_K2_per_mol_of_atoms": 1.39, "density_g_per_cm3": 10.5, "volume_Å3_per_atom": 22.95, "magnetic_order": "antiferromagnetic", "kind_of_order_is_decided_in_this_method": false, "net_moment_μB_per_formula_unit": 0.0, "formation_energy_with_spin_orbit_eV_per_atom": -0.175, "band_gap_with_spin_orbit_eV": 0.0, "states_at_fermi_level_with_spin_orbit_per_eV_per_atom": 0.63, "dimensions_of_bonding": 3, "is_polar": false, "nearest_neighbours_Å": {"Ni–Ir": 2.51, "Ba–Ir": 3.02}, "neighbours": {"Ba": "8 Ir (2 at 3.02 and 6 at 3.62 Å, the nearest two 180° apart) and 6 Ni at 3.77 Å", "Ni": "6 Ir at 2.51 Å and 6 Ba at 3.77 Å [distorted icosahedron]", "Ir": "3 Ni at 2.51 Å, 3 Ir at 2.54 Å and 4 Ba (1 at 3.02 and 3 at 3.62 Å)"}, "lowest_mixture_of_other_formulas": [{"formula": "BaIr2", "space_group": "P4_332", "share_of_atoms": 0.75, "formation_energy_eV_per_atom": -0.362, "structure_is_by_analogy": true}, {"formula": "Ni", "share_of_atoms": 0.25}], "energy_above_that_mixture_meV_per_atom": 102}, "structure": {"cell": {"a": 4.336, "c": 16.912}, "sites": [["Ba", "3a", 0, 0, 0], ["Ni", "3b", 0, 0, 0.5], ["Ir", "6c", 0, 0, 0.1788]], "relaxed_in": "r²SCAN", "before_relaxation": {"source": "a calculated one from the Alexandria database", "space_group": "R-3m", "cell": {"a": 4.368, "c": 17.175}, "sites": [["Ba", "3a", 0, 0, 0], ["Ni", "3b", 0, 0, 0.5], ["Ir", "6c", 0, 0, 0.1779]]}}, "notes_on_the_results": {"notes": ["Another structure of this formula, one from Alexandria in space group R3m, lies 37 meV per atom below the crystal. That structure has a formation energy of −0.206 eV per atom and 22.6 Å³ per atom, and is listed with 4 atoms in its primitive cell. On its own mesh of k-points, that structure's gap is zero in r²SCAN.", "The magnetic order is undecided, since the lowest states are too close to rank with confidence."]}, "run_times": {"relaxation_and_ground_state": ["The learned potential PET-OMat, first guess at the structure, which DFT may not use (4 atoms): 9 s on 4 vCPUs (AMD EPYC).", "r²SCAN single point, 11 runs: from 6 s (4 atoms, 320 k-points, light settings) to 19 s (8 atoms, 256 k-points, spin-polarised, light settings) on 4 vCPUs (Intel Xeon), summing to 2.3 min.", "r²SCAN single point, 4 runs (8 atoms, spin-polarised): from 5 s (256 k-points, light settings) to 75 s (1,568 k-points) on 16 vCPUs, summing to 1.7 min.", "r²SCAN relaxation, 6 runs: from 6 s (4 atoms, 500 k-points, spin-polarised, 6 steps) to 42 s (8 atoms, 1,568 k-points, spin-polarised, 5 steps) on 16 vCPUs, summing to 1.9 min.", "r²SCAN relaxation (4 atoms, 500 k-points, 6 steps): 14 s on 4 vCPUs (Intel Xeon).", "r²SCAN single point with band energies (8 atoms, 1,568 k-points, bands at 144 k-points, spin-polarised): 35 s on 16 vCPUs (AMD EPYC).", "r²SCAN single point with density of states (8 atoms, 98 k-points, 784-point k-mesh for the density of states, spin-polarised): 17 s on 16 vCPUs (Intel Xeon).", "r²SCAN+SOC single point with density of states (8 atoms, 98 k-points, 784-point k-mesh for the density of states): 19 s on 16 vCPUs (AMD EPYC).", "Together these used 87 vCPU-minutes."]}}